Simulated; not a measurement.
{"series": "Core levels after adsorption of SiH2(NEt2)2 on hydroxylated SiO₂", "what_changes": "its form and face", "about": "These values are gathered from the members' own records, and the series may have further members that aren't given here. A pair of members is compared in the methods that have both. The methods disagree on it if two put it in opposite orders, each by more than any stated margin, and it's otherwise too close to tell if one is within that margin. Signs are counted likewise. A percentage is null where the mean size is within the margin. Agreement between methods doesn't show that they're right.", "quantities": [{"quantity": "Si 2p3/2 binding energy from the clean face's vacuum level, in eV", "methods_and_checks": ["Plane-wave PAW DFT in VASP 6.6.1, as the difference of total energies with and without a core hole, corrected on a surface for the hole's periodic images. Each functional takes the same structure, which r²SCAN+rVV10 in our DFT code relaxed, mostly from a learned potential's proposal. Each element's binding energies are tied to one measured line, so the functionals' agreement on their size shows little, and it's their changes between members that test them. The runs have a frozen core, and on our test molecules r²SCAN's 2p shifts of Al, Si, P and S were on average 6 to 7% larger than all-electron PySCF's, by up to 0.6 eV, and some metals' were off by as large a share or more. A small shift whose initial- and final-state parts nearly cancel can be off by a larger one. A member with unlike atoms of an element gives the sort that its note names. Unless the quantity names an element, that atom can be of another element from one member to the next, as the one that binds comes first. Outside metals each face has its own zero, its vacuum level, so a change of binding energy between faces includes that of their potentials, and spectra wouldn't show it as it stands. Members can differ in their site and coverage, and their own records have the known errors."], "members": [{"member": "α-cristobalite SiO₂(101) with 4.9 single silanols per nm²", "note": "2p3/2 of Si in SiH2(NEt2)2 (which has no bond to the surface), bonded to 2 H and 2 N; its sort is unchecked against measurements", "r²SCAN": 106.59, "HSE06": 106.64, "PBEsol": 106.5}, {"member": "amorphous SiO₂ with 4.1 OH per nm²", "note": "2p3/2 of Si in SiH2(NEt2)2 (which has no bond to the surface), bonded to 2 H and 2 N; its sort is unchecked against measurements", "r²SCAN": 106.3, "HSE06": 106.35, "PBEsol": 106.21}], "agreement": {"margin": 0.1, "all methods": {"on_each_member's_sign": {"agree": 2, "disagree": 0}, "on_each_pair's_order": {"agree": 1, "disagree": 0}}, "HSE06 against r²SCAN": {"on_each_member's_sign": {"agree": 2, "disagree": 0}, "on_each_pair's_order": {"agree": 1, "disagree": 0}, "mean_difference": 0.05, "mean_absolute_difference_as_percent_of_the_mean_size": 0.0, "mean_absolute_difference_in_changes_between_members_as_percent_of_their_mean_size": 0.0}, "PBEsol against r²SCAN": {"on_each_member's_sign": {"agree": 2, "disagree": 0}, "on_each_pair's_order": {"agree": 1, "disagree": 0}, "mean_difference": -0.09, "mean_absolute_difference_as_percent_of_the_mean_size": 0.1, "mean_absolute_difference_in_changes_between_members_as_percent_of_their_mean_size": 0.0}}}, {"quantity": "shift from free SiH2(NEt2)2's Si bonded to 2 H and 2 N, in eV", "methods_and_checks": ["Plane-wave PAW DFT in VASP 6.6.1, as the difference of total energies with and without a core hole, corrected on a surface for the hole's periodic images. Each functional takes the same structure, which r²SCAN+rVV10 in our DFT code relaxed, mostly from a learned potential's proposal. Each element's binding energies are tied to one measured line, so the functionals' agreement on their size shows little, and it's their changes between members that test them. The runs have a frozen core, and on our test molecules r²SCAN's 2p shifts of Al, Si, P and S were on average 6 to 7% larger than all-electron PySCF's, by up to 0.6 eV, and some metals' were off by as large a share or more. A small shift whose initial- and final-state parts nearly cancel can be off by a larger one. A member with unlike atoms of an element gives the sort that its note names. Unless the quantity names an element, that atom can be of another element from one member to the next, as the one that binds comes first. Outside metals each face has its own zero, its vacuum level, so a change of binding energy between faces includes that of their potentials, and spectra wouldn't show it as it stands. Members can differ in their site and coverage, and their own records have the known errors."], "members": [{"member": "α-cristobalite SiO₂(101) with 4.9 single silanols per nm²", "note": "2p3/2 of Si in SiH2(NEt2)2 (which has no bond to the surface), bonded to 2 H and 2 N; counted from free SiH2(NEt2)2's Si bonded to 2 H and 2 N; its sort is unchecked against measurements", "r²SCAN": 0.47, "HSE06": 0.48, "PBEsol": 0.44}, {"member": "amorphous SiO₂ with 4.1 OH per nm²", "note": "2p3/2 of Si in SiH2(NEt2)2 (which has no bond to the surface), bonded to 2 H and 2 N; counted from free SiH2(NEt2)2's Si bonded to 2 H and 2 N; its sort is unchecked against measurements", "r²SCAN": 0.19, "HSE06": 0.19, "PBEsol": 0.15}], "agreement": {"margin": 0.1, "all methods": {"on_each_member's_sign": {"agree": 2, "disagree": 0}, "on_each_pair's_order": {"agree": 1, "disagree": 0}}, "HSE06 against r²SCAN": {"on_each_member's_sign": {"agree": 2, "disagree": 0}, "on_each_pair's_order": {"agree": 1, "disagree": 0}, "mean_difference": 0.005, "mean_absolute_difference_as_percent_of_the_mean_size": 1.5, "mean_absolute_difference_in_changes_between_members_as_percent_of_their_mean_size": 3.6}, "PBEsol against r²SCAN": {"on_each_member's_sign": {"agree": 2, "disagree": 0}, "on_each_pair's_order": {"agree": 1, "disagree": 0}, "mean_difference": -0.035, "mean_absolute_difference_as_percent_of_the_mean_size": 10.6, "mean_absolute_difference_in_changes_between_members_as_percent_of_their_mean_size": 3.6}}}, {"quantity": "N 1s binding energy from the clean face's vacuum level, in eV", "methods_and_checks": ["Plane-wave PAW DFT in VASP 6.6.1, as the difference of total energies with and without a core hole, corrected on a surface for the hole's periodic images. Each functional takes the same structure, which r²SCAN+rVV10 in our DFT code relaxed, mostly from a learned potential's proposal. Each element's binding energies are tied to one measured line, so the functionals' agreement on their size shows little, and it's their changes between members that test them. The runs have a frozen core, and on our test molecules r²SCAN's 2p shifts of Al, Si, P and S were on average 6 to 7% larger than all-electron PySCF's, by up to 0.6 eV, and some metals' were off by as large a share or more. A small shift whose initial- and final-state parts nearly cancel can be off by a larger one. A member with unlike atoms of an element gives the sort that its note names. Unless the quantity names an element, that atom can be of another element from one member to the next, as the one that binds comes first. Outside metals each face has its own zero, its vacuum level, so a change of binding energy between faces includes that of their potentials, and spectra wouldn't show it as it stands. Members can differ in their site and coverage, and their own records have the known errors."], "members": [{"member": "α-cristobalite SiO₂(101) with 4.9 single silanols per nm²", "note": "1s of N in SiH2(NEt2)2 (which has no bond to the surface), bonded to 2 C and Si; its sort is unchecked against measurements", "r²SCAN": 404.21, "HSE06": 404.25, "PBEsol": 404.35}, {"member": "amorphous SiO₂ with 4.1 OH per nm²", "note": "1s of N in SiH2(NEt2)2 (which has no bond to the surface), bonded to 2 C and Si; the mean of 1 at 403.51 and 1 at 403.89 in r²SCAN; its sort is unchecked against measurements", "r²SCAN": 403.7, "HSE06": 403.72, "PBEsol": 403.82}], "agreement": {"margin": 0.1, "all methods": {"on_each_member's_sign": {"agree": 2, "disagree": 0}, "on_each_pair's_order": {"agree": 1, "disagree": 0}}, "HSE06 against r²SCAN": {"on_each_member's_sign": {"agree": 2, "disagree": 0}, "on_each_pair's_order": {"agree": 1, "disagree": 0}, "mean_difference": 0.03, "mean_absolute_difference_as_percent_of_the_mean_size": 0.0, "mean_absolute_difference_in_changes_between_members_as_percent_of_their_mean_size": 3.9}, "PBEsol against r²SCAN": {"on_each_member's_sign": {"agree": 2, "disagree": 0}, "on_each_pair's_order": {"agree": 1, "disagree": 0}, "mean_difference": 0.13, "mean_absolute_difference_as_percent_of_the_mean_size": 0.0, "mean_absolute_difference_in_changes_between_members_as_percent_of_their_mean_size": 3.9}}}, {"quantity": "shift from free SiH2(NEt2)2's N bonded to 2 C and Si, in eV", "methods_and_checks": ["Plane-wave PAW DFT in VASP 6.6.1, as the difference of total energies with and without a core hole, corrected on a surface for the hole's periodic images. Each functional takes the same structure, which r²SCAN+rVV10 in our DFT code relaxed, mostly from a learned potential's proposal. Each element's binding energies are tied to one measured line, so the functionals' agreement on their size shows little, and it's their changes between members that test them. The runs have a frozen core, and on our test molecules r²SCAN's 2p shifts of Al, Si, P and S were on average 6 to 7% larger than all-electron PySCF's, by up to 0.6 eV, and some metals' were off by as large a share or more. A small shift whose initial- and final-state parts nearly cancel can be off by a larger one. A member with unlike atoms of an element gives the sort that its note names. Unless the quantity names an element, that atom can be of another element from one member to the next, as the one that binds comes first. Outside metals each face has its own zero, its vacuum level, so a change of binding energy between faces includes that of their potentials, and spectra wouldn't show it as it stands. Members can differ in their site and coverage, and their own records have the known errors."], "members": [{"member": "α-cristobalite SiO₂(101) with 4.9 single silanols per nm²", "note": "1s of N in SiH2(NEt2)2 (which has no bond to the surface), bonded to 2 C and Si; counted from free SiH2(NEt2)2's N bonded to 2 C and Si; its sort is unchecked against measurements", "r²SCAN": 0.67, "HSE06": 0.68, "PBEsol": 0.65}, {"member": "amorphous SiO₂ with 4.1 OH per nm²", "note": "1s of N in SiH2(NEt2)2 (which has no bond to the surface), bonded to 2 C and Si; the mean of 1 at -0.02 and 1 at 0.34 in r²SCAN; counted from free SiH2(NEt2)2's N bonded to 2 C and Si; its sort is unchecked against measurements", "r²SCAN": 0.16, "HSE06": 0.15, "PBEsol": 0.12}], "agreement": {"margin": 0.1, "all methods": {"on_each_member's_sign": {"agree": 2, "disagree": 0}, "on_each_pair's_order": {"agree": 1, "disagree": 0}}, "HSE06 against r²SCAN": {"on_each_member's_sign": {"agree": 2, "disagree": 0}, "on_each_pair's_order": {"agree": 1, "disagree": 0}, "mean_difference": 0.0, "mean_absolute_difference_as_percent_of_the_mean_size": 2.4, "mean_absolute_difference_in_changes_between_members_as_percent_of_their_mean_size": 3.9}, "PBEsol against r²SCAN": {"on_each_member's_sign": {"agree": 2, "disagree": 0}, "on_each_pair's_order": {"agree": 1, "disagree": 0}, "mean_difference": -0.03, "mean_absolute_difference_as_percent_of_the_mean_size": 7.2, "mean_absolute_difference_in_changes_between_members_as_percent_of_their_mean_size": 3.9}}}, {"quantity": "C 1s binding energy from the clean face's vacuum level, in eV", "methods_and_checks": ["Plane-wave PAW DFT in VASP 6.6.1, as the difference of total energies with and without a core hole, corrected on a surface for the hole's periodic images. Each functional takes the same structure, which r²SCAN+rVV10 in our DFT code relaxed, mostly from a learned potential's proposal. Each element's binding energies are tied to one measured line, so the functionals' agreement on their size shows little, and it's their changes between members that test them. The runs have a frozen core, and on our test molecules r²SCAN's 2p shifts of Al, Si, P and S were on average 6 to 7% larger than all-electron PySCF's, by up to 0.6 eV, and some metals' were off by as large a share or more. A small shift whose initial- and final-state parts nearly cancel can be off by a larger one. A member with unlike atoms of an element gives the sort that its note names. Unless the quantity names an element, that atom can be of another element from one member to the next, as the one that binds comes first. Outside metals each face has its own zero, its vacuum level, so a change of binding energy between faces includes that of their potentials, and spectra wouldn't show it as it stands. Members can differ in their site and coverage, and their own records have the known errors."], "members": [{"member": "α-cristobalite SiO₂(101) with 4.9 single silanols per nm²", "note": "1s of C in SiH2(NEt2)2 (which has no bond to the surface), bonded to 2 H, N and C; its sort is unchecked against measurements", "r²SCAN": 291.6, "HSE06": 291.64, "PBEsol": 291.59}, {"member": "amorphous SiO₂ with 4.1 OH per nm²", "note": "1s of C in SiH2(NEt2)2 (which has no bond to the surface), bonded to 2 H, N and C; its sort is unchecked against measurements", "r²SCAN": 291.02, "HSE06": 291.04, "PBEsol": 290.97}], "agreement": {"margin": 0.1, "all methods": {"on_each_member's_sign": {"agree": 2, "disagree": 0}, "on_each_pair's_order": {"agree": 1, "disagree": 0}}, "HSE06 against r²SCAN": {"on_each_member's_sign": {"agree": 2, "disagree": 0}, "on_each_pair's_order": {"agree": 1, "disagree": 0}, "mean_difference": 0.03, "mean_absolute_difference_as_percent_of_the_mean_size": 0.0, "mean_absolute_difference_in_changes_between_members_as_percent_of_their_mean_size": 3.4}, "PBEsol against r²SCAN": {"on_each_member's_sign": {"agree": 2, "disagree": 0}, "on_each_pair's_order": {"agree": 1, "disagree": 0}, "mean_difference": -0.03, "mean_absolute_difference_as_percent_of_the_mean_size": 0.0, "mean_absolute_difference_in_changes_between_members_as_percent_of_their_mean_size": 6.9}}}, {"quantity": "shift from free SiH2(NEt2)2's C bonded to 2 H, N and C, in eV", "methods_and_checks": ["Plane-wave PAW DFT in VASP 6.6.1, as the difference of total energies with and without a core hole, corrected on a surface for the hole's periodic images. Each functional takes the same structure, which r²SCAN+rVV10 in our DFT code relaxed, mostly from a learned potential's proposal. Each element's binding energies are tied to one measured line, so the functionals' agreement on their size shows little, and it's their changes between members that test them. The runs have a frozen core, and on our test molecules r²SCAN's 2p shifts of Al, Si, P and S were on average 6 to 7% larger than all-electron PySCF's, by up to 0.6 eV, and some metals' were off by as large a share or more. A small shift whose initial- and final-state parts nearly cancel can be off by a larger one. A member with unlike atoms of an element gives the sort that its note names. Unless the quantity names an element, that atom can be of another element from one member to the next, as the one that binds comes first. Outside metals each face has its own zero, its vacuum level, so a change of binding energy between faces includes that of their potentials, and spectra wouldn't show it as it stands. Members can differ in their site and coverage, and their own records have the known errors."], "members": [{"member": "α-cristobalite SiO₂(101) with 4.9 single silanols per nm²", "note": "1s of C in SiH2(NEt2)2 (which has no bond to the surface), bonded to 2 H, N and C; counted from free SiH2(NEt2)2's C bonded to 2 H, N and C; its sort is unchecked against measurements", "r²SCAN": 0.44, "HSE06": 0.44, "PBEsol": 0.41}, {"member": "amorphous SiO₂ with 4.1 OH per nm²", "note": "1s of C in SiH2(NEt2)2 (which has no bond to the surface), bonded to 2 H, N and C; counted from free SiH2(NEt2)2's C bonded to 2 H, N and C; its sort is unchecked against measurements", "r²SCAN": -0.15, "HSE06": -0.16, "PBEsol": -0.21}], "agreement": {"margin": 0.1, "all methods": {"on_each_member's_sign": {"agree": 2, "disagree": 0}, "on_each_pair's_order": {"agree": 1, "disagree": 0}}, "HSE06 against r²SCAN": {"on_each_member's_sign": {"agree": 2, "disagree": 0}, "on_each_pair's_order": {"agree": 1, "disagree": 0}, "mean_difference": -0.005, "mean_absolute_difference_as_percent_of_the_mean_size": 1.7, "mean_absolute_difference_in_changes_between_members_as_percent_of_their_mean_size": 1.7}, "PBEsol against r²SCAN": {"on_each_member's_sign": {"agree": 2, "disagree": 0}, "on_each_pair's_order": {"agree": 1, "disagree": 0}, "mean_difference": -0.045, "mean_absolute_difference_as_percent_of_the_mean_size": 15.3, "mean_absolute_difference_in_changes_between_members_as_percent_of_their_mean_size": 5.1}}}, {"quantity": "shift from free SiH2(NEt2)2's C bonded to 3 H and C, in eV", "methods_and_checks": ["Plane-wave PAW DFT in VASP 6.6.1, as the difference of total energies with and without a core hole, corrected on a surface for the hole's periodic images. Each functional takes the same structure, which r²SCAN+rVV10 in our DFT code relaxed, mostly from a learned potential's proposal. Each element's binding energies are tied to one measured line, so the functionals' agreement on their size shows little, and it's their changes between members that test them. The runs have a frozen core, and on our test molecules r²SCAN's 2p shifts of Al, Si, P and S were on average 6 to 7% larger than all-electron PySCF's, by up to 0.6 eV, and some metals' were off by as large a share or more. A small shift whose initial- and final-state parts nearly cancel can be off by a larger one. A member with unlike atoms of an element gives the sort that its note names. Unless the quantity names an element, that atom can be of another element from one member to the next, as the one that binds comes first. Outside metals each face has its own zero, its vacuum level, so a change of binding energy between faces includes that of their potentials, and spectra wouldn't show it as it stands. Members can differ in their site and coverage, and their own records have the known errors."], "members": [{"member": "α-cristobalite SiO₂(101) with 4.9 single silanols per nm²", "note": "1s of C in SiH2(NEt2)2 (which has no bond to the surface), bonded to 3 H and C; counted from free SiH2(NEt2)2's C bonded to 3 H and C; its sort is unchecked against measurements", "r²SCAN": 0.37, "HSE06": 0.37, "PBEsol": 0.34}, {"member": "amorphous SiO₂ with 4.1 OH per nm²", "note": "1s of C in SiH2(NEt2)2 (which has no bond to the surface), bonded to 3 H and C; counted from free SiH2(NEt2)2's C bonded to 3 H and C; its sort is unchecked against measurements", "r²SCAN": -0.09, "HSE06": -0.1, "PBEsol": -0.13}], "agreement": {"margin": 0.1, "all methods": {"on_each_member's_sign": {"agree": 1, "disagree": 0, "too_close_to_tell": 1}, "on_each_pair's_order": {"agree": 1, "disagree": 0}}, "HSE06 against r²SCAN": {"on_each_member's_sign": {"agree": 1, "disagree": 0, "too_close_to_tell": 1}, "on_each_pair's_order": {"agree": 1, "disagree": 0}, "mean_difference": -0.005, "mean_absolute_difference_as_percent_of_the_mean_size": 2.2, "mean_absolute_difference_in_changes_between_members_as_percent_of_their_mean_size": 2.2}, "PBEsol against r²SCAN": {"on_each_member's_sign": {"agree": 1, "disagree": 0, "too_close_to_tell": 1}, "on_each_pair's_order": {"agree": 1, "disagree": 0}, "mean_difference": -0.035, "mean_absolute_difference_as_percent_of_the_mean_size": 15.2, "mean_absolute_difference_in_changes_between_members_as_percent_of_their_mean_size": 2.2}}}]}